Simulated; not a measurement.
{"formula": "La5Al2Ge2", "space_group": "Cmce", "property": "electric field gradients and quadrupole couplings", "method": {"name": "r²SCAN", "program": "dft", "known_error": "In our tests on 74 crystals, 83 quadrupole couplings of various elements lay typically 10% from the measured ones, and within 25% four times in five, though small ones can be far off."}, "notes": ["The gradients are for atoms at rest. Vzz is the tensor's principal value of largest size. A coupling is the size of eQVzz/h, for the isotope's tabulated quadrupole moment Q (Stone, IAEA, INDC(NDS)-0833, 2021). A site's number counts its element's sites in the structure's order."], "caution": "Some of these results are doubtful; see the notes after them.", "values": {"sites": {"La1": {"Vzz_1e21_V_per_m2": -13.8, "asymmetry": 0.17, "isotope": "139La", "quadrupole_coupling_size_MHz": 68.7, "highest_NQR_line_MHz": 14.7}, "La2": {"Vzz_1e21_V_per_m2": 12.2, "asymmetry": 0.51, "isotope": "139La", "quadrupole_coupling_size_MHz": 60.7, "highest_NQR_line_MHz": 12.7}, "Al": {"Vzz_1e21_V_per_m2": -1.23, "asymmetry": 0.8, "Vzz_axis": "along a", "isotope": "27Al", "quadrupole_coupling_size_MHz": 4.37, "highest_NQR_line_MHz": 1.19}, "Ge": {"Vzz_1e21_V_per_m2": 3.88, "asymmetry": 0.22, "isotope": "73Ge", "quadrupole_coupling_size_MHz": 18.4, "highest_NQR_line_MHz": 3.05}}}, "structure": {"cell": {"a": 16.199, "b": 8.165, "c": 8.258}, "sites": [["La", "4a", 0, 0, 0], ["La", "16g", 0.1485, 0.1735, 0.331], ["Al", "8f", 0, 0.1118, 0.6124], ["Ge", "8d", 0.1982, 0, 0]], "relaxed_in": "r²SCAN", "starting_structure": "a guess, made by putting other elements into a known structure and scaling its cell"}, "ground_state": {"method": "r²SCAN", "program": "dft", "energy_above_hull_meV_per_atom": 66, "magnetic_order": "none"}, "notes_on_the_results": {"notes": ["By Löwdin's projections, Al's p orbital along the axis of Vzz holds 0.91 electrons, and the two across it 0.76 each on average. These counts move charge from anions to cations, so they compare only between sites with like neighbours, and to about 0.03 electron. In our tests an imbalance of under 0.2 electron followed the gradient poorly.", "At La1, La2 and Ge, a coarser mesh of k-points may change the gradient by up to a quarter, or by 0.04 × 10²¹ V/m² where it is small.", "Where the asymmetry is near 1, Vzz's sign and axis say little."]}, "run_times": {"this_property": ["r²SCAN single point with electric field gradients, 2 runs (18 atoms): 16 s (180 k-points) and 24 s (360 k-points) on 16 vCPUs (AMD EPYC).", "r²SCAN single point (18 atoms, 180 k-points): 23 s on 16 vCPUs (AMD EPYC).", "Together these used 17 vCPU-minutes."]}}